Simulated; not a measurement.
{"property": "adsorption energy", "adsorbate": "InCl3", "adsorbate_name": "indium trichloride", "adsorbate_formula": "Cl3In", "surface": "bare Ru(0001)", "series": ["Adsorption of the compounds MCl3 on bare Ru(0001), changing the central atom M", "Adsorption of InCl3 on the close-packed faces of bare metals, changing the metal", "Adsorption of InCl3 on the metals, nitrides and oxides that meet in selective deposition, changing the surface", "Adsorption of InCl3 on Ru(0001), changing how the surface is ended"], "definition": "The energy of the slab with one adsorbate, less those of the relaxed clean slab and the free adsorbate, so that a negative one means binding. It has no zero-point, thermal or spin–orbit term.", "method": "Plane-wave PAW DFT, with a dipole correction and Gaussian smearing of 0.2 eV, extrapolated to none. r²SCAN+rVV10 relaxed the slabs at a cutoff of 570 eV with a shifted 2×2 mesh, and their energies are single points with a shifted 3×3 mesh. rev-vdW-DF2 and vdW-DF2 each relaxed the lowest structure and its references again, with no search of its own (so a looser form may be lower in it) and with the slab scaled to its own lattice, at 510 eV (570 for vdW-DF2). The free adsorbate is in a box, at Γ with 0.01 eV of smearing. The DFT code's cutoffs are the middle of a smooth edge, and its single points have its search for lower electronic states. The slab's runs have no spin.", "slab": "The slab was cut from the bulk crystal, with 4 atomic layers. The lowest 2 are held at the bulk's places. Its cell has 64 Ru, and one adsorbate on one side, which is 0.99 per nm².", "search": "The learned potential PET-MAD with D3 and another learned potential proposed poses from 208 starts and 48 further moves. DFT took a few steps in 15 trials, and went on to relax 4. The search was for the whole molecule, and didn't look for its reactions, whose products may lie much lower. Starts were put in contact, so a barrier may lie between the gas and a structure here.", "known_errors": "Against 21 measured energies of atoms, CH₃, CO and NO on late transition metals, most at a higher coverage than ours, r²SCAN+rVV10 failed our check. It missed them by 0.55 eV on average (23% of their mean), always binding too strongly, and changes between like cases by 0.14 eV (38%). The other methods' errors in the energies were 20% in rev-vdW-DF2, 8% in vdW-DF2 and 8% in RPBE. For CO and NO alone r²SCAN+rVV10's error was 51%, and it put CO on another site on 4 of 5 metals where it is measured on top. None of those adsorbates had Cl or In. Against the RPA on its own structures, on Cu, Ru, Mo and TiN, r²SCAN+rVV10 bound molecules more strongly by 0.42 eV on average (44%, in 38 cases), and atoms and radicals by 0.45 eV (12%, in 17). rev-vdW-DF2 did so by 21% and 13%. In 70 random cases, two searches that were at least as thorough as this one differed by over 0.05 eV in five (by up to 1.2 eV, or about 50%), and in a sixth only one of them found a minimum with the molecule whole. So a lower structure is missed in a few per cent or more. In 25 cases, 1.3 to 2 times the area moved the energy by 0.02 eV on average (1%), and 0.19 at most. On ten metallic faces two more held layers moved CO's and O's energies by 0.06 eV on average (2%), and by 0.13 at most.", "notes": ["The energies count from a single molecule, but its vapour can be largely dimers or larger clusters, from which it would bind less strongly."], "outcome": "No start stayed whole when DFT relaxed it, even one that began with no bond to the surface, so there is no value for the whole adsorbate. The rest is for the lowest product of those starts or of the same at other sites, which needn't be the lowest that there is.", "energy_of_that_product_eV": {"r²SCAN+rVV10": -4.82, "rev-vdW-DF2": -4.51, "vdW-DF2": -3.36}, "agreement": "The 3 functionals agree on the sign. They span 1.46 eV, or 30% of r²SCAN+rVV10's value.", "in_r²SCAN+rVV10": {"geometry": {"about": "A bond here is a distance within 0.4 Å of the sum of two covalent radii, or 0.3 Å with H.", "binding": "It is split into ClIn (bonded to the surface's Ru) and 2 × Cl (bonded to the surface's Ru). Within the adsorbate 2 In–Cl bonds opened.", "bonds_to_the_surface": {"adsorbate In (which had bonds to 3 Cl) to surface Ru": {"ang": [2.71, 2.73, 2.79], "bond_index_ICOBI": [0.41, 0.39, 0.35]}, "adsorbate Cl (which had bonds to 1 In) to surface Ru": {"ang": [2.45, 2.46, 2.47, 2.47, 2.48, 2.49], "bond_index_ICOBI": [0.28, 0.28, 0.27, 0.27, 0.26, 0.26]}}, "height_of_its_lowest_Cl_over_the_outermost_Ru_ang": 1.93, "its_most_changed_bonds_free_and_adsorbed_ang": {"In–Cl": [[2.298, 2.318]]}, "largest_move_in_the_slab_but_for_H_ang": {"Ru": 0.05}, "shortest_distance_to_its_periodic_images_ang": 7.01}, "rVV10's_term_within_the_whole_eV": -0.67, "bader_charges_e": {"net_on_the_adsorbate's_atoms": -0.71, "at_its_closest_bonds_before_and_after": {"adsorbate In (which had bonds to 3 Cl)": [1.62, 0.81], "adsorbate Cl (which had bonds to 1 In)": [-0.54, -0.48], "surface Ru": [-0.06, -0.16]}}, "dipole_of_the_free_adsorbate_debye": 0.0, "work_function_clean_and_covered_eV": [5.15, 5.52], "d_band_centre_of_the_clean_site_from_the_fermi_level_eV": {"Ru": -1.59}, "structure": {"about": "In Å, from the slab's nearest atom, with z along the outward normal.", "cell_ang": [[10.788, 0.0, 0.0], [-5.394, 9.343, 0.0], [0.0, 0.0, 27.0]], "adsorbate": ["In 1.35 4.04 2.24", "Cl -2.73 1.57 1.93", "Cl 1.31 3.98 4.56", "Cl 1.30 -0.77 1.94"], "nearest_atoms_of_the_slab": ["Ru 0.00 0.00 0.00", "Ru -4.07 2.35 0.02", "Ru -2.74 0.02 0.01", "Ru 1.32 -2.32 0.02", "Ru -1.38 2.36 0.01", "Ru 2.67 0.01 0.01", "Ru 2.71 4.70 0.00", "Ru -0.06 4.71 0.00", "Ru 1.34 2.36 0.01", "Ru -5.44 -0.01 0.00", "Ru -1.40 -2.35 0.00", "Ru -2.71 4.71 0.00", "Ru 4.05 -2.33 0.00", "Ru 1.31 7.00 0.00", "Ru 4.01 2.36 -0.01"]}}, "as_the_other_functionals_relaxed_it": {"rev-vdW-DF2": {"lattice_longer_by_percent": 0.5, "bond_from_its_In_to_Ru_ang": 2.74}, "vdW-DF2": {"lattice_longer_by_percent": 3.6, "bond_from_its_In_to_Ru_ang": 2.84}}, "orbital_levels_from_the_vacuum_eV": {"about": "An empty level within 1.2 eV of the vacuum is left out.", "r²SCAN+rVV10": {"free_adsorbate": {"highest_filled": -8.33, "lowest_empty": -3.54}}}, "runs_below": "They are those on the slab with its adsorbate, and any that ran out of memory. The references' had like inputs, and are left out with their warnings. The first steps were stopped after six on purpose, which the DFT code can call a failure.", "run_times": ["relaxations with a learned potential, and not DFT (68 atoms): 26 s on one shared H100.", "search for poses with the learned potential PET-MAD-S 1.6.0 and D3 (68 atoms): 492 s on 16 vCPUs (AMD EPYC).", "r²SCAN+rVV10 first steps from several poses in the DFT code, 5 runs (68 atoms): 130 to 911 s each on 8 vCPUs (AMD EPYC, Intel Xeon).", "r²SCAN+rVV10 relaxation, 4 runs (68 atoms): 201 to 1,349 s each on 8 vCPUs (AMD EPYC, Intel Xeon).", "r²SCAN+rVV10 single point (68 atoms): 670 s on 8 vCPUs (AMD EPYC).", "rev-vdW-DF2 relaxation (68 atoms): 323 s on 8 vCPUs (Intel Xeon).", "rev-vdW-DF2 single point (68 atoms): 82 s on 8 vCPUs (AMD EPYC).", "vdW-DF2 relaxation (68 atoms): 211 s on 8 vCPUs (AMD EPYC).", "vdW-DF2 single point (68 atoms): 82 s on 8 vCPUs (AMD EPYC)."]}